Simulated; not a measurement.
{"formula": "Bi2Te3", "space_group": "R-3m", "property": "relaxed structure and ground state", "method": {"name": "rev-vdW-DF2", "program": "VASP 6.6.1", "in_general": "The crystal is relaxed with density functional theory in VASP, a plane-wave PAW code, using rev-vdW-DF2, a nonlocal van der Waals functional, with spin. DFT starts from a learned potential's guess (PET-MAD or PET-OMat) where that lies near the starting structure, and from the starting structure too where the guess goes far. A few collinear magnetic orders are tried wherever a moment survives, and the relaxation keeps the starting symmetry unless such an order lowers it. All this is at 0 K, for perfectly ordered crystals, without zero-point energy, spin–orbit coupling or a Hubbard U. VASP gives the energies, forces and stresses, and our own optimiser moves the atoms and the cell, with the stress corrected for the finite cutoff.", "caveats": ["Spin–orbit coupling, which is left out, may narrow or close this gap. In our tests on 266 insulators with bismuth, pooled over methods from PBE and r²SCAN to hybrids and G₀W₀, it took 0.45 eV off the gap in the median, and up to 1.7."]}, "values": {"volume_Å3_per_atom": 35.19, "density_g_per_cm3": 7.56, "formation_energy_eV_per_atom": -0.215, "band_gap_eV": 0.31, "least_direct_gap_eV": 0.31, "magnetic_order": "none"}, "structure": {"cell": {"a": 4.423, "c": 31.16}, "sites": [["Bi", "6c", 0, 0, 0.399], ["Te", "3a", 0, 0, 0], ["Te", "6c", 0, 0, 0.2121]], "relaxed_in": "rev-vdW-DF2", "starting_structure": "a measured one from the Crystallography Open Database", "before_relaxation": {"space_group": "R-3m", "cell": {"a": 4.395, "c": 30.44}, "sites": [["Bi", "6c", 0, 0, 0.4005], ["Te", "3a", 0, 0, 0], ["Te", "6c", 0, 0, 0.2097]]}}, "measured": ["Measured at an unlisted temperature: a = 4.395 Å and c = 30.440 Å (Feutelais et al., Materials Research Bulletin, 1993; COD 9012064). The relaxed volume is 3.7% larger. In the measured cell, the relaxed fractional coordinates put every atom within 0.08 Å of its measured place."], "notes_on_the_results": {"notes": ["Relaxed Bi₂Te₃: space group R-3m, 5 atoms in the primitive cell, 35.19 Å³ per atom, 7.56 g/cm³", "Neighbours: Bi has 6 Te (3 at 3.08 and 3 at 3.27 Å) [BiTe₆ octahedron, angles 85 to 92°]. Te1 has 6 Bi at 3.27 Å. Te2 has 3 Bi at 3.08 Å.", "The strongest bonds, judged by their lengths, form layers, and the shortest contact between those is Te–Te at 3.81 Å.", "DFT ends in this structure both from the starting structure and from a learned potential's guess.", "Formation energy: −0.215 eV per atom, from rhombohedral Bi (space group R-3m) and trigonal Te (space group P3_121).", "Magnetism: no moments survive from a start with parallel spins.", "Band gap (rev-vdW-DF2): 0.31 eV, direct, at Γ. Spin–orbit coupling, which is left out, may narrow or close this gap. In our tests on 266 insulators with bismuth, pooled over methods from PBE and r²SCAN to hybrids and G₀W₀, it took 0.45 eV off the gap in the median, and up to 1.7."]}, "run_times": {"this_calculation": ["VASP, rev-vdW-DF2 single point, 2 runs (5 atoms, spin-polarised, light settings): 24 s (49 k-points) and 31 s (32 k-points) on 16 vCPUs (AMD EPYC).", "The learned potential PET-OMat, finite-difference Hessian to precondition DFT's relaxation, 4 runs (5 atoms): 7 to 10 s each on 4 vCPUs, summing to 34 s.", "VASP, rev-vdW-DF2 relaxation, 4 runs (5 atoms): from 68 s (64 k-points, 4 steps) to 2.5 min (121 k-points, 5 steps) on 16 vCPUs (AMD EPYC), summing to 7.1 min.", "VASP, rev-vdW-DF2 single point with band energies (5 atoms, 121 k-points, bands at 131 k-points): 54 s on 16 vCPUs (AMD EPYC).", "Together these used 2.4 vCPU-hours."]}}